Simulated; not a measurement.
{"formula": "Ta2Tc", "space_group": "I4/mmm", "property": "electric field gradients and quadrupole couplings", "method": {"name": "r²SCAN", "program": "dft", "known_error": "In our tests on 74 crystals, 83 quadrupole couplings of various elements lay typically 10% from the measured ones, and within 25% four times in five, though small ones can be far off."}, "notes": ["The gradients are for atoms at rest. Vzz is the tensor's principal value of largest size. A coupling is the size of eQVzz/h, for the isotope's tabulated quadrupole moment Q (Stone, IAEA, INDC(NDS)-0833, 2021).", "Spin–orbit coupling is left out, which can move the gradients at and beside Ta. In our tests it moved some heavy elements' by next to nothing, and Bi's in Bi₂Se₃ by over half."], "caution": "Some of these results are doubtful; see the notes after them.", "structure": {"cell": {"a": 3.184, "c": 9.836}, "sites": [["Ta", "4e", 0, 0, 0.3406], ["Tc", "2a", 0, 0, 0]], "relaxed_in": "r²SCAN", "starting_structure": "a calculated one from the Alexandria database"}, "values": {"sites": {"Ta": {"Vzz_1e21_V_per_m2": 3.29, "asymmetry": 0.0, "Vzz_axis": "along c", "isotope": "181Ta", "quadrupole_coupling_size_MHz": 252, "highest_NQR_line_MHz": 54.0}, "Tc": {"Vzz_1e21_V_per_m2": -0.52, "asymmetry": 0.0, "isotope": "99Tc", "quadrupole_coupling_size_MHz": 1.63, "highest_NQR_line_MHz": 0.272}}}, "ground_state": {"method": "r²SCAN", "program": "dft", "energy_above_hull_meV_per_atom": 0, "magnetic_order": "none"}, "notes_on_the_results": {"notes": ["By Löwdin's projections, Ta's d orbitals hold 4.03 electrons, and dxy + dx²−y² − (dxz + dyz)/2 − dz² is −0.03, with z along the axis of Vzz. These counts move charge from anions to cations, so they compare only between sites with like neighbours, and to about 0.03 electron. A positive imbalance makes Vzz more positive, but uneven p orbitals, which aren't counted, often outweigh it.", "At Tc, a coarser mesh of k-points may change the gradient by up to a quarter, or by 0.04 × 10²¹ V/m² where it is small."]}, "run_times": {"this_property": ["r²SCAN single point with electric field gradients (3 atoms, 21,600 k-points): 13 s on 16 vCPUs (Intel Xeon).", "r²SCAN single point with electric field gradients (3 atoms, 7,776 k-points): 19 s on 4 vCPUs (Intel Xeon).", "r²SCAN single point (3 atoms, 4,608 k-points): 20 s on 4 vCPUs (Intel Xeon).", "Together these used 6.1 vCPU-minutes."]}}